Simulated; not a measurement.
{"formula": "SrTi(PO4)2", "space_group": "C2/c", "property": "surface energy and band edges", "of": {"face": "(2 0 -1)", "terminations": ["half a plane of SrO2, with 2 O at 1.25 Å beneath it as cut", "half a plane of SrO2, with 2 O at 1.25 Å beneath it as cut"]}, "method": {"name": "r²SCAN on a slab, with HSE06 for the band edges that are marked so", "program": "dft", "known_error": "In our tests on ten faces, ionisation energies were on average 0.4 eV off in HSE06 and 0.8 in r²SCAN, and up to 1.1 and 1.7 too low (MgO), and seven faces' affinities 0.3 and 0.4 eV off on average, and up to 0.9 and 1.2; the surface energy is untested."}, "notes": ["The band edges are the crystal's own, and leave out the face's states in the gap, which either side may hold.", "The cut leaves half of one plane on each side, and a face that ends in a whole plane can have very different values.", "The cut breaks 9.0 Sr–O (2.63 to 2.70 Å) and 4.5 Ti–O (1.88 Å) bonds per nm², for the two new faces together.", "The slab's two sides end in the same planes, but their atoms may lie differently, so its energy and stress are their means, and any pair of numbers has one for each.", "The slab is bare and stoichiometric. A learned potential (PET-OMat) chose its cut and starting positions, from which r²SCAN relaxed it, with its middle held. A reconstruction may have been missed.", "The remaining notes are on the crystal's structure and ground state.", "In a wide-gap oxide of Ti, V, Nb, Ta, Mo or W, the gap in r²SCAN is typically 0 to 15% below the measured edge of absorption, by our tests."], "caution": "Some of these results are doubtful; see the notes after them.", "structure": {"cell": {"a": 16.503, "b": 5.186, "c": 8.154, "beta": 116.66}, "sites": [["Sr", "4e", 0, 0.6839, 0.25], ["Ti", "4c", 0.25, 0.25, 0], ["P", "8f", 0.1422, 0.2375, 0.256], ["O", "8f", 0.0483, 0.2825, 0.1036], ["O", "8f", 0.1455, 0.0227, 0.8525], ["O", "8f", 0.1653, 0.4591, 0.3986], ["O", "8f", 0.2164, 0.2307, 0.1917]], "relaxed_in": "r²SCAN", "starting_structure": "a measured one from the Crystallography Open Database", "slab": {"atoms": 144, "thickness_A": 20.9, "surface_cell": {"a": 9.0, "b": 10.37, "gamma": 106.8}}}, "values": {"mean_surface_energy_J_per_m2": 0.77, "ionisation_energy_eV": [8.07, 8.02], "electron_affinity_eV": [4.84, 4.8], "ionisation_energy_hse06_eV": [8.94, 8.89], "electron_affinity_hse06_eV": [4.39, 4.35], "filled_surface_states_above_valence_top_eV": 1.13, "mean_tensile_surface_stress_averaged_over_directions_N_per_m": 0.6, "outer_atoms_move_out_from_slab_middle_A": [{"Sr": -0.72, "O": {"least": 0.05, "greatest": 0.16}}, {"O": {"least": 0.0, "greatest": 0.14}, "Sr": -0.73}]}, "ground_state": {"method": "r²SCAN", "program": "dft", "energy_above_hull_meV_per_atom": 0, "magnetic_order": "none"}, "notes_on_the_results": {"notes": ["The surface stress isn't converged with thickness: a thinner slab gives 0.9 N/m.", "Another cut of this face gives 0.86 J/m²."]}, "run_times": {"this_property": ["The learned potential PET-OMat, first guess at the structure, which DFT may not use (24 atoms): 12 s on 4 vCPUs (AMD EPYC).", "The learned potential PET-OMat, screening and relaxations of candidate slabs, 3 runs (at most 128 atoms): from 3.1 min (1 face) to 16 min (15 faces) on 16 vCPUs, summing to 25 min.", "r²SCAN relaxation in a fixed cell (96 atoms, 4 k-points, cell with vacuum, 8 steps): 6 s on one H100 GPU.", "r²SCAN relaxation in a fixed cell, 7 runs (cell with vacuum): from 32 s (48 atoms, 8 k-points, 7 steps) to 2.9 min (144 atoms, 4 k-points, 9 steps) on 16 vCPUs (AMD EPYC), summing to 11 min.", "r²SCAN single point, 15 runs: from 10 s (48 atoms, 24 k-points) to 1.9 min (144 atoms, 8 k-points, cell with vacuum) on 16 vCPUs (AMD EPYC), summing to 12 min.", "r²SCAN single point, 2 runs (24 atoms): 9 s (48 k-points) and 15 s (54 k-points) on 4 vCPUs (AMD EPYC).", "r²SCAN single point with band energies, 4 runs (cell with vacuum): from 63 s (72 atoms, 12 k-points, bands at 29 k-points) to 4.3 min (144 atoms, 8 k-points, bands at 18 k-points) on 16 vCPUs (AMD EPYC), summing to 11 min.", "r²SCAN single point with band energies, 2 runs (24 atoms, bands at 1 k-point): 10 s (16 k-points) and 14 s (36 k-points) on 4 vCPUs (AMD EPYC).", "HSE06 single point (24 atoms, 16 k-points): 13 s on 16 vCPUs (AMD EPYC).", "HSE06 single point, 3 runs (96 atoms, cell with vacuum): from 18 min (3 k-points) to 2.0 h (4 k-points) on 32 vCPUs (AMD EPYC), summing to 2.9 h.", "HSE06 single point (48 atoms, 6 k-points, cell with vacuum): 12 min on 16 vCPUs (AMD EPYC).", "Together these used 112 vCPU-hours and 6 s of an H100.", "These runs were for 4 cuts of its faces together."]}}